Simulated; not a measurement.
{"formula": "BiSI", "space_group": "Pnma", "property": "relaxed structure and ground state", "method": {"name": "vdW-DF3-opt2", "program": "VASP 6.6.1", "in_general": "The crystal is relaxed with density functional theory in VASP, a plane-wave PAW code, using vdW-DF3-opt2, a nonlocal van der Waals functional, with spin. DFT starts from a learned potential's guess (PET-MAD or PET-OMat) where that lies near the starting structure, and from the starting structure too where the guess goes far. A few collinear magnetic orders are tried wherever a moment survives, and the relaxation keeps the starting symmetry unless such an order lowers it. All this is at 0 K, for perfectly ordered crystals, without zero-point energy, spin–orbit coupling or a Hubbard U. VASP gives the energies, forces and stresses, and our own optimiser moves the atoms and the cell, with the stress corrected for the finite cutoff.", "caveats": ["Spin–orbit coupling, which is left out, may narrow or close this gap. In our tests on 266 insulators with bismuth, pooled over methods from PBE and r²SCAN to hybrids and G₀W₀, it took 0.45 eV off the gap in the median, and up to 1.7."]}, "values": {"volume_Å3_per_atom": 30.43, "density_g_per_cm3": 6.69, "formation_energy_eV_per_atom": -0.45, "band_gap_eV": 1.62, "least_direct_gap_eV": 1.64, "magnetic_order": "none"}, "structure": {"cell": {"a": 8.5, "b": 4.169, "c": 10.303}, "sites": [["Bi", "4c", 0.136, 0.25, 0.1226], ["S", "4c", 0.3389, 0.25, 0.4487], ["I", "4c", 0.5091, 0.25, 0.8304]], "relaxed_in": "vdW-DF3-opt2", "starting_structure": "a measured one from the Crystallography Open Database", "before_relaxation": {"space_group": "Pnma", "cell": {"a": 8.46, "b": 4.14, "c": 10.15}, "sites": [["Bi", "4c", 0.13, 0.25, 0.127], ["S", "4c", 0.325, 0.25, 0.46], ["I", "4c", 0.48, 0.25, 0.82]]}}, "measured": ["Measured at an unlisted temperature: a = 8.460 Å, b = 4.140 Å and c = 10.150 Å (Dönges, Zeitschrift für anorganische und allgemeine Chemie 263, 112, 1950; COD 1535800). The relaxed volume is 2.7% larger. In the measured cell, the relaxed fractional coordinates put every atom within 0.27 Å of its measured place."], "notes_on_the_results": {"notes": ["Relaxed BiSI: space group Pnma, 12 atoms in the primitive cell, 30.43 Å³ per atom, 6.69 g/cm³", "Neighbours: Bi has 3 S (1 at 2.63 and 2 at 2.76 Å) and 4 I (2 at 3.23 and 2 at 3.70 Å) [1 more S at 3.78 Å]. S has 3 Bi (1 at 2.63 and 2 at 2.76 Å). I has 4 Bi (2 at 3.23 and 2 at 3.70 Å, the nearest two 80° apart).", "The strongest bonds, judged by their lengths, form chains, and the shortest contact between those is S–I at 3.61 Å.", "DFT ends in this structure both from the starting structure and from a learned potential's guess.", "Formation energy: −0.450 eV per atom, from rhombohedral Bi (space group R-3m), orthorhombic S₈ (space group Fddd) and solid I₂ (space group Cmce).", "Magnetism: no moments survive from a start with parallel spins.", "Band gap (vdW-DF3-opt2): 1.62 eV, indirect, from a point near k = (0, 0.01, 0.43) to a point near k = (0.29, 0, 0.42). At their nearest, the two edges' k-points lie 0.21 Å⁻¹ apart. The least direct gap is 1.64 eV, at a point near k = (0.24, 0, 0.41). Spin–orbit coupling, which is left out, may narrow or close this gap. In our tests on 266 insulators with bismuth, pooled over methods from PBE and r²SCAN to hybrids and G₀W₀, it took 0.45 eV off the gap in the median, and up to 1.7. Here k is in the reciprocal axes of the conventional cell."]}, "run_times": {"this_calculation": ["VASP, vdW-DF3-opt2 single point, 2 runs (12 atoms, 16 k-points, spin-polarised, light settings): 45 to 50 s each on 16 vCPUs.", "The learned potential PET-OMat, finite-difference Hessian to precondition DFT's relaxation, 3 runs (12 atoms): 8 s each on 4 vCPUs (Intel Xeon), summing to 24 s.", "VASP, vdW-DF3-opt2 relaxation, 3 runs (12 atoms): from 3.3 min (60 k-points, 3 steps) to 4.8 min (16 k-points, 7 steps) on 16 vCPUs (Intel Xeon), summing to 12 min.", "VASP, vdW-DF3-opt2 single point with band energies (12 atoms, 36 k-points, bands at 181 k-points): 6.4 min on 16 vCPUs (AMD EPYC).", "Together these used 5.2 vCPU-hours."]}}